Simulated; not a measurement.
{"formula": "OsOCl2", "space_group": "Immm", "property": "relaxed structure and formation energy", "method": {"name": "r²SCAN+rVV10", "program": "dft", "known_error": "On layered crystals in our tests, it missed measured formation enthalpies by 0.08 eV per atom and volumes by 1.9% on average. Its competing phases and elements may have used any of our builds. Put on one zero, their energies agreed within 0.13 meV per atom in nine of ten, but about one magnetic run in fifty ended in another state."}, "notes": ["A learned potential took the relaxation's first steps, and DFT finished it. No distortion of lower symmetry was looked for, except any that an order of spins or orbitals brings, so the crystal may be unstable against one.", "The hull is built from a list of measured and predicted phases of these elements, in the same method. Most of those were relaxed by a learned potential and then loosely by DFT, which in a few left the potential's cell as it was.", "In our tests the cohesive energies of 22 transition metals missed by 0.4 eV per atom on average, and a compound carries its elements' errors in proportion.", "The formation energy is relative to hcp Os, O₂ molecules and Cl₂ molecules.", "Our list of phases has no other structure of this formula, so none was compared.", "Its gap is called direct or indirect in the zone of the magnetic cell, which is twice as large as the crystal's primitive cell and folds its bands.", "Without a U, the gap in r²SCAN+rVV10 of a compound with moments on an open d shell can be several times too narrow.", "The calculation leaves out spin–orbit coupling, which is strong on Os, and can change or remove the moments, and with them the order and any gap.", "r²SCAN+rVV10 can choose the wrong magnetic order, or give one to a crystal that really has none."], "caution": "Some of these results are doubtful; see the notes after them.", "values": {"formation_energy_eV_per_atom": -0.886, "energy_above_hull_meV_per_atom": 0, "cohesive_energy_eV_per_atom": 4.4, "band_gap_eV": 0.64, "gap_is_direct": false, "least_direct_gap_eV": 0.68, "density_g_per_cm3": 6.32, "volume_Å3_per_atom": 18.22, "magnetic_order": "antiferromagnetic", "kind_of_order_is_decided_in_this_method": true, "net_moment_μB_per_formula_unit": 0.0, "dimensions_of_bonding": 2, "is_polar": false, "nearest_neighbours_Å": {"Os–O": 1.85, "Os–Cl": 2.39}, "neighbours": {"Os": "2 O at 1.85 Å (180° apart) and 4 Cl at 2.39 Å [OsO₂Cl₄ octahedron, angles 83 to 97°]", "O": "2 Os at 1.85 Å (180° apart)", "Cl": "2 Os at 2.39 Å (97° apart)"}, "shortest_distances_of_other_pairs_Å": {"Os–Os": 3.59}, "lowest_mixture_of_other_formulas": [{"formula": "OsCl4", "space_group": "Cmmm", "share_of_atoms": 0.625, "formation_energy_eV_per_atom": -0.676, "structure_is_from": "the Materials Project"}, {"formula": "OsO2", "space_group": "P4_2/mnm", "share_of_atoms": 0.375, "formation_energy_eV_per_atom": -1.086, "structure_is_from": "the Materials Project"}], "energy_above_that_mixture_meV_per_atom": -57}, "structure": {"cell": {"a": 3.59, "b": 3.694, "c": 10.991}, "sites": [["Os", "2a", 0, 0, 0], ["O", "2d", 0.5, 0, 0.5], ["Cl", "4j", 0.5, 0, 0.1435]], "relaxed_in": "r²SCAN+rVV10", "before_relaxation": {"source": "a calculated one from the Materials Project", "space_group": "Immm", "cell": {"a": 3.604, "b": 3.706, "c": 11.499}, "sites": [["Os", "2a", 0, 0, 0], ["O", "2d", 0.5, 0, 0.5], ["Cl", "4j", 0.5, 0, 0.1374]]}}, "notes_on_the_results": {"notes": ["Through its 2 O and 4 Cl, Os shares edges with 2 Os, and corners with 2 Os (Os–O–Os 180°).", "The strongest bonds, judged by their lengths, form layers, and the shortest contact between those is Cl–Cl at 3.48 Å.", "The relaxed crystal is itself among the listed phases, one from the Materials Project, and the Materials Project or the COD lists a sample in its space group.", "Its bands and formation energy have no values with spin–orbit coupling, since the further runs for that didn't find the crystal's gap again, even without the coupling. In r²SCAN+rVV10 their gaps are 0.65 eV with it and 0.60 eV without it, on their own k-mesh.", "By the formula's charges, its Os has four 5d electrons, and in an octahedron spin–orbit coupling usually leaves such an ion with no moment (J = 0). So the real crystal may well have no moments on Os, and no order of them. In our tests K₂OsBr₆ and Ba₂YIrO₆ kept their moments even with the coupling, though both are really non-magnetic (Warzanowski et al., doi:10.1103/PhysRevB.108.125120, 2023; and Hammerath et al., arXiv:1707.06027, 2017)."]}, "run_times": {"relaxation_and_ground_state": ["r²SCAN+rVV10 single point, 9 runs: from 5 s (4 atoms, 392 k-points, light settings) to 10 s (8 atoms, 196 k-points, spin-polarised, light settings) on 4 vCPUs (AMD EPYC), summing to 65 s.", "r²SCAN+rVV10 single point, 3 runs (8 atoms, spin-polarised, light settings): from 6 s to 8 s (both of those: 240 k-points) on 16 vCPUs (AMD EPYC), summing to 20 s.", "r²SCAN+rVV10 relaxation, 2 runs (4 atoms): 14 s (480 k-points, 7 steps) and 15 s (540 k-points, 6 steps) on 4 vCPUs (AMD EPYC).", "r²SCAN+rVV10 relaxation, 6 runs: from 7 s (8 atoms, 288 k-points, spin-polarised, 2 steps) to 18 s (4 atoms, 3,000 k-points, 7 steps) on 16 vCPUs (AMD EPYC), summing to 73 s.", "r²SCAN+rVV10 single point with band energies, 4 runs (8 atoms, 288 k-points, spin-polarised): from 9 s (bands at 44 k-points) to 12 s (bands at 267 k-points) on 16 vCPUs (AMD EPYC), summing to 40 s.", "r²SCAN+rVV10 single point with band energies (8 atoms, 90 k-points, bands at 12 k-points, spin-polarised): 13 s on 4 vCPUs (AMD EPYC).", "r²SCAN+rVV10+SOC single point with band energies (8 atoms, 90 k-points, bands at 12 k-points): 30 s on 16 vCPUs (AMD EPYC).", "Together these used 51 vCPU-minutes."]}}